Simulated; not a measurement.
{"formula": "Ba3In11", "space_group": "Immm", "property": "electric field gradients and quadrupole couplings", "method": {"name": "r²SCAN", "program": "dft", "known_error": "In our tests on 74 crystals, 83 quadrupole couplings of various elements lay typically 10% from the measured ones, and within 25% four times in five, though small ones can be far off."}, "notes": ["The gradients are for atoms at rest. Vzz is the tensor's principal value of largest size. A coupling is the size of eQVzz/h, for the isotope's tabulated quadrupole moment Q (Stone, IAEA, INDC(NDS)-0833, 2021). A site's number counts its element's sites in the structure's order.", "Spin–orbit coupling is left out, which can move the gradients at and beside In. In our tests it moved some heavy elements' by next to nothing, and Bi's in Bi₂Se₃ by over half."], "caution": "Some of these results are doubtful; see the notes after them.", "values": {"sites": {"Ba1": {"Vzz_1e21_V_per_m2": 2.52, "asymmetry": 0.57, "isotope": "137Ba", "quadrupole_coupling_size_MHz": 14.4, "highest_NQR_line_MHz": 7.55}, "Ba2": {"Vzz_1e21_V_per_m2": 2.98, "asymmetry": 0.79, "isotope": "137Ba", "quadrupole_coupling_size_MHz": 17.0, "highest_NQR_line_MHz": 9.33}, "In1": {"Vzz_1e21_V_per_m2": -5.83, "asymmetry": 0.5, "Vzz_axis": "along c", "isotope": "115In", "quadrupole_coupling_size_MHz": 109, "highest_NQR_line_MHz": 17.8}, "In2": {"Vzz_1e21_V_per_m2": -7.12, "asymmetry": 0.96, "Vzz_axis": "along b", "isotope": "115In", "quadrupole_coupling_size_MHz": 133, "highest_NQR_line_MHz": 20.4}, "In3": {"Vzz_1e21_V_per_m2": -8.06, "asymmetry": 0.69, "Vzz_axis": "at 59° to its shortest bond (to In)", "isotope": "115In", "quadrupole_coupling_size_MHz": 151, "highest_NQR_line_MHz": 24.1}, "In4": {"Vzz_1e21_V_per_m2": 1.96, "asymmetry": 0.8, "Vzz_axis": "at 40° to its shortest bond (to In)", "isotope": "115In", "quadrupole_coupling_size_MHz": 36.7, "highest_NQR_line_MHz": 5.78}}}, "structure": {"cell": {"a": 5.013, "b": 11.308, "c": 14.87}, "sites": [["Ba", "2a", 0, 0, 0], ["Ba", "4i", 0, 0, 0.3156], ["In", "2d", 0.5, 0, 0.5], ["In", "4h", 0, 0.2062, 0.5], ["In", "8l", 0, 0.2747, 0.149], ["In", "8l", 0, 0.3706, 0.3393]], "relaxed_in": "r²SCAN", "starting_structure": "a calculated one from the Alexandria database"}, "ground_state": {"method": "r²SCAN", "program": "dft", "energy_above_hull_meV_per_atom": 43, "magnetic_order": "none"}, "notes_on_the_results": {"notes": ["At In4, a coarser mesh of k-points changes the gradient by 8%.", "By Löwdin's projections, In1's p orbital along the axis of Vzz holds 0.64 electrons, and the two across it 0.56 each on average; In2's p orbital along the axis of Vzz holds 0.69 electrons, and the two across it 0.58 each on average; In3's p orbital along the axis of Vzz holds 0.72 electrons, and the two across it 0.60 each on average. These counts move charge from anions to cations, so they compare only between sites with like neighbours, and to about 0.03 electron. In our tests an imbalance of under 0.2 electron followed the gradient poorly.", "At Ba1 and Ba2, a coarser mesh of k-points may change the gradient by up to a quarter, or by 0.04 × 10²¹ V/m² where it is small.", "Where the asymmetry is near 1, Vzz's sign and axis say little."]}, "run_times": {"this_property": ["r²SCAN single point with electric field gradients, 2 runs (14 atoms): 17 s (432 k-points) and 17 s (288 k-points) on 16 vCPUs (AMD EPYC).", "r²SCAN single point (14 atoms, 288 k-points): 20 s on 16 vCPUs (AMD EPYC).", "Together these used 14 vCPU-minutes."]}}